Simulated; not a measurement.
{"material": "amorphous Ge₃₆As₁₈Te₄₆", "nominal_atomic_percent": {"As": 18.0, "Ge": 36.0, "Te": 46.0}, "how_its_cells_were_made": "A learned potential (a NEP) cooled 6 melts of about 100 atoms (starting temperature 1200 K) at 0.7 K/ps, under 0.3 GPa, and another, PET-MAD, annealed them. VASP, in r²SCAN+rVV10 without spin, then relaxed each glass's atoms and volume at 0 K. The melts were cooled under a load, which was chosen to bring six trial glasses near their measured densities. So fast a quench leaves more disorder than a real glass has, and the composition may really crystallise or unmix.", "cell": "Number 5 of 6. One cell's values scatter about the glass's.", "atoms_in_the_cell": {"As": 18, "Ge": 36, "Te": 46}, "structure": {"method": "A learned potential's quench, last relaxed in r²SCAN+rVV10 by our DFT code.", "cubic_cell_side_angstrom": 14.622, "positions_angstrom": {"As": [[0.08, 10.76, 6.26], [7.01, 0.14, 6.84], [8.14, 4.97, 3.76], [8.62, 13.27, 1.43], [5.36, 3.83, 6.59], [3.53, 0.51, 7.31], [1.36, 11.23, 11.36], [4.43, 2.44, 8.47], [10.45, 1.2, 4.26], [12.01, 4.62, 10.07], [11.63, 6.02, 14.16], [11.24, 13.69, 13.44], [13.38, 14.02, 12.23], [13.19, 12.73, 1.52], [12.21, 0.23, 0.75], [0.93, 12.89, 0.65], [9.38, 2.46, 0.26], [13.36, 13.48, 3.85]], "Ge": [[3.57, 13.05, 13.7], [14.16, 5.47, 14.12], [0.62, 11.94, 4.17], [7.43, 2.54, 6.76], [3.26, 4.37, 0.85], [0.36, 6.89, 12.11], [7.71, 0.3, 9.25], [14.25, 5.18, 2.35], [4.18, 6.59, 12.99], [6.93, 0.29, 14.38], [9.15, 11.26, 10.75], [4.02, 2.12, 14.28], [5.51, 8.65, 8.09], [2.26, 3.49, 8.04], [4.47, 7.88, 2.45], [3.98, 10.79, 4.97], [8.87, 14.21, 5.32], [5.61, 7.32, 0.32], [1.84, 13.43, 10.29], [11.63, 11.71, 4.27], [10.05, 0.65, 1.85], [7.08, 8.77, 11.9], [13.33, 8.69, 11.63], [9.17, 3.19, 5.09], [0.06, 0.83, 13.95], [13.12, 0.92, 9.69], [10.83, 3.42, 8.25], [9.12, 6.86, 2.28], [11.52, 3.68, 0.32], [0.59, 5.81, 9.84], [2.38, 4.23, 4.33], [10.96, 8.19, 11.07], [7.21, 6.87, 5.17], [5.53, 0.44, 10.75], [0.62, 8.11, 3.82], [14.51, 12.02, 13.18]], "Te": [[4.52, 14.5, 1.17], [13.29, 3.09, 13.01], [7.61, 6.93, 7.68], [4.9, 2.38, 4.39], [8.33, 8.81, 3.82], [7.14, 13.45, 3.53], [6.2, 2.51, 12.91], [4.64, 6.84, 4.84], [0.91, 10.51, 2.0], [9.88, 5.81, 10.97], [10.32, 11.22, 2.03], [12.96, 10.0, 13.88], [6.17, 10.69, 6.34], [2.45, 8.45, 12.4], [2.84, 13.13, 4.88], [6.16, 4.03, 2.33], [6.6, 10.43, 9.91], [9.46, 9.09, 13.03], [10.53, 9.68, 9.01], [12.69, 9.43, 5.19], [0.55, 3.14, 10.0], [2.45, 0.65, 12.32], [4.19, 13.22, 9.01], [11.96, 1.35, 7.27], [2.74, 4.46, 12.8], [6.2, 13.11, 12.5], [9.96, 13.74, 9.78], [5.88, 9.73, 13.99], [4.69, 10.44, 2.49], [0.26, 14.11, 8.32], [13.01, 6.46, 8.51], [2.16, 9.07, 6.0], [7.81, 5.91, 0.14], [2.11, 7.03, 1.69], [14.61, 5.82, 5.02], [8.34, 3.01, 9.24], [9.67, 1.06, 12.64], [10.72, 4.96, 6.16], [2.72, 6.08, 8.34], [6.06, 6.47, 11.16], [1.32, 2.99, 2.08], [12.28, 3.43, 2.77], [11.64, 7.29, 1.84], [13.83, 10.6, 9.92], [10.24, 12.25, 6.37], [1.22, 2.39, 5.91]]}}, "density": {"method": "The volume that VASP's r²SCAN+rVV10 gave after the learned potential's quench.", "known_error": "It was about 4% under the measured density in 32 chalcogenide glasses and films.", "g_per_cm3": 5.22}, "thermal_conductivity": {"method": "Calculated by the harmonic theory of Allen and Feldman, in r²SCAN+rVV10 without spin, by our plane-wave PAW DFT code. That relaxed the cell's atoms again at its volume, to 0.003 eV/Å, and found its force constants by perturbation theory, at 300 eV and Γ. They were interpolated to 4×4×4 wavevectors. The long-ranged forces of the Born charges are left out in this cell, where the filled and empty levels at that k-point, which may be a defect's, lie within 0.5 eV, and the levels there are smeared by 0.05 eV. A mode's diffusivity sums its couplings to the others by the heat flux, and we gave that sum's delta function a Gaussian's standard deviation of 0.34 meV, which is four spacings of the lower half of the modes. The modes have Bose–Einstein statistics, and the structure is frozen at every temperature. Anharmonicity, the long free paths of sound waves, any electrons' heat and a film's interfaces are left out.", "known_error": "It usually reads low, and it failed its check on changes. For about 35 chalcogenide glasses and films at room temperature, it gave a median of about 0.75 of the measured value, and 0.6 to 1.15 for eight in ten. Most bulk selenides read about 0.7, as did Ge₂Sb₂Te₅, the best-measured film, while one laboratory's films and two Te-rich glasses mostly read high. It followed the changes among bulk Ge–Ga–Se glasses, but among like tellurides it did worse than assuming none. Other temperatures are unchecked, and many such glasses soften or crystallise below 600 K.", "at_300_k_w_per_m_k": 0.147, "along_x_y_and_z_at_300_k_w_per_m_k": [0.161, 0.131, 0.149], "by_temperature_w_per_m_k": {"100 K": 0.136, "150 K": 0.143, "200 K": 0.145, "250 K": 0.146, "300 K": 0.147, "400 K": 0.148, "500 K": 0.148, "600 K": 0.148}}, "run_times": ["r²SCAN+rVV10 relaxation, perturbation theory and Allen–Feldman sums in our DFT code (100 atoms): 905 s on 16 vCPUs (AMD EPYC)."]}